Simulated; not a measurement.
{"formula": "MgCdCl4", "space_group": "C2/m", "property": "effective masses", "method": {"name": "r²SCAN+rVV10 without spin–orbit coupling or phonons, as the bare bands' conductivity masses, averaged over each edge's carriers at 300 K", "program": "The DFT code and BoltzTraP2 26.3.1", "known_error": "In our tests against HSE06 with spin–orbit coupling, r²SCAN's mean masses were 8% off for the electrons of 12 semiconductors and 13% off for the holes of nine, which were mostly too light."}, "notes": ["The layers lie in the bc plane.", "A carrier's mass is the harmonic mean over directions.", "The distance to the next band is the least at one k-point, among the states within 0.1 eV of the edge.", "Coordinates of k are in the reciprocal axes of the conventional cell.", "The remaining notes are on the crystal's structure and ground state.", "The gap of a halide in r²SCAN+rVV10 is typically 25 to 35% too narrow, by our tests."], "structure": {"cell": {"a": 13.327, "b": 3.719, "c": 6.489, "beta": 118.93}, "sites": [["Mg", "2a", 0, 0, 0], ["Cd", "2d", 0, 0.5, 0.5], ["Cl", "4i", 0.1215, 0, 0.8018], ["Cl", "4i", 0.3809, 0, 0.7275]], "relaxed_in": "r²SCAN+rVV10", "starting_structure": "a calculated one from the Alexandria database"}, "values": {"electron_mass_mₑ": 0.45, "electron_masses_by_direction_mₑ": {"at 11° from the normal to the bc plane": 0.63, "across that direction": 0.4}, "electron_mass_within_layers_mₑ": 0.4, "electron_density_of_states_mass_mₑ": 0.45, "effective_density_of_conduction_states_at_300_K_per_cm3": 7.6e+18, "conduction_bottom_at": "Γ", "distance_to_the_next_conduction_band_eV": 2.13, "hole_mass_mₑ": 2.5, "hole_masses_by_direction_mₑ": {"along b": 1.9, "at 14° from the normal to the ab plane": 2.3, "at 14° from a": 4.7}, "hole_mass_within_layers_mₑ": 2.1, "hole_density_of_states_mass_mₑ": 6.2, "effective_density_of_valence_states_at_300_K_per_cm3": 3.8e+20, "valence_top_at": "zone-boundary point k = (0, 0, 0.5)", "distance_to_the_next_valence_band_eV": 0.0}, "ground_state": {"method": "r²SCAN+rVV10", "program": "dft", "energy_above_hull_meV_per_atom": 10, "magnetic_order": "none"}, "run_times": {"this_property": ["r²SCAN+rVV10 single point with band energies (6 atoms, 72 k-points, bands at 112 k-points): 17 s on 4 vCPUs (Intel Xeon).", "r²SCAN+rVV10 single point with band energies, 4 runs (6 atoms, 72 k-points): from 5 s (bands at 269 k-points) to 8 s (bands at 320 k-points) on 16 vCPUs (Intel Xeon), summing to 25 s.", "BoltzTraP2, band interpolation and Boltzmann transport (6 atoms, 4 bands, 647 irreducible k-points): 6 s on 4 vCPUs (AMD EPYC).", "Together these used 8.2 vCPU-minutes."]}}